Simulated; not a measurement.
{"molecule": "P(SMe)3", "what": "The cross section and rate for the ionisation of tris(methanethiolato)phosphine by electrons, with its polarisability, in the gas", "formula": "C3H9PS3", "ligands": {"SMe": "methanethiolato"}, "about": "Each species is calculated as one molecule in vacuum, in its lowest form found. Molecules are chosen to fill series, and some have never been made.", "series": ["The ions of M(SMe)3, in the gas", "The ions of PX3, in the gas", "The ions of PH₃₋ₙ(SMe)ₙ, in the gas", "The ions of PMe₃₋ₙ(SMe)ₙ, in the gas", "The ions of PCl₃₋ₙ(SMe)ₙ, in the gas"], "method": {"structure": "The lowest form found of the neutral, a singlet, from starts that the learned potential OrbMol-v2 proposed. It was relaxed in ωB97X-D3(BJ), in PySCF.", "cross_section": "The binary-encounter-Bethe (BEB) model of Kim and Rudd (Phys. Rev. A 50, 3954), a formula with no fitted constant, on the binding and kinetic energies of Hartree–Fock orbitals from PySCF 2.15.1. Those are in def2-TZVP. The level with the largest share (95%) of the orbital that ωB97X-D3(BJ)'s ion lacks is moved to ωB97M-V's vertical ionisation energy, as is any that lies above that, and the others keep Hartree–Fock's energies, which are often too deep. The rates depend strongly on those levels, so they're rougher than the peak. It's the total over all the ions that a collision gives, but leaves out excitation followed by autoionisation. Orbitals of like energies are listed together. Atoms beyond Ne have that basis uncontracted, and SBKJC core potentials, after Huo and Kim (Chem. Phys. Lett. 319, 576). Ionisation from those cores is left out.", "on_G₀W₀'s_levels": "The same sum, on ωB97X-D3(BJ)'s orbitals in that basis, with their binding energies from PySCF's G₀W₀ (density-fitted, by analytic continuation), and with no level moved. Each estimates a band of the photoelectron spectrum, without spin–orbit coupling, though beyond about 20 eV a real band often breaks up into satellites. Levels that DFT puts deeper than 40 eV only keep DFT's energies, and are marked so. A level's make-up is Löwdin's, in the free atoms' orbitals.", "dipole_and_polarisability": "ωB97M-V without its VV10 term, in PySCF, with all electrons in x2c-TZVPPall and diffuse functions. The polarisability is the electronic part alone, from the dipole in small static fields."}, "checks_against_measurements": ["On 13 measured peak cross sections of main-group molecules (etchants, CO2 and halides of Si, Ga, Ge and Sn), BEB on Hartree–Fock's levels is off by a mean of 1.54 Å² (20.6%), and it misses the limits that were set beforehand (20% in values, 50% in their differences, and 85% of those with the right sign). Its mean signed error is -9.8%, and its largest is 3.71 Å². Its differences between related molecules are 38% off, and 10 of the 11 that are clearly not zero have the right sign. On those 13, BEB on G₀W₀'s levels is off by 22.7%, and misses the limits too. On 7 more (alcohols, oxides of nitrogen and C2H2), which are too few to judge, the two are off by 12.5% and 20.6%, or 16.1% and 19.5% with a rough value for SiMe4.", "The rates, and the cross sections away from the peak, aren't checked.", "On 240 measured photoelectron bands up to 20 eV, of 50 small closed-shell molecules with no metal (matched in order), G₀W₀ is off by a mean of 0.24 eV (1.6%) and at most 1.0 eV, which passes the limit of 3% that was set beforehand. On 58 measured first bands of closed shells, many with heavy atoms, G₀W₀ is off by a mean of 0.15 eV (1.3%) and at most 0.5 eV, which passes the limit of 3% that was set beforehand. Radicals' aren't checked.", "On 16 measured polarisabilities (of hydrides, halides, three metallocenes and OsO4), ωB97M-V is off by a mean of 0.31 Å³ (3.6%), which passes the limit of 6% that was set beforehand, as do its trends. It had no case like this one, so this counts as unchecked."], "vertical_ionisation_energy_eV": {"ωB97M-V": 8.34, "PBE0-D3(BJ)": 8.11, "r²SCAN-D4": 7.95, "B2GP-PLYP-D3(BJ)": 8.24, "CCSD(T)": 8.39}, "Hartree–Fock_orbitals_[binding_eV,kinetic_eV,electrons]": [[8.9, 19.8, 2, "moved to the ionisation energy"], [9.4, 20.6, 2], [9.9, 21.8, 2], [10.6, 20.9, 2], [12.4, 21.0, 4], [13.0, 27.4, 2], [13.4, 23.3, 2], [15.0, 22.7, 2], [15.7, 26.1, 4], [16.1, 24.9, 4], [16.5, 22.7, 4], [19.2, 17.8, 2], [23.2, 23.3, 4], [25.1, 26.2, 2], [28.2, 23.4, 4], [29.4, 15.3, 2], [306.4, 436.0, 6]], "BEB_cross_section_Å²": {"10 eV": 0.581, "12 eV": 2.04, "15 eV": 4.85, "20 eV": 10.1, "30 eV": 17.2, "50 eV": 22.4, "70 eV": 23.0, "100 eV": 21.8, "200 eV": 16.5, "500 eV": 9.36, "1000 eV": 5.59}, "its_peak": {"eV": 65, "Å²": 23.1}, "BEB_rate_coefficient_for_Maxwellian_electrons_m³_per_s": {"kT = 2 eV": {"value": 1e-15, "with_the_methods'_highest_and_lowest_ionisation_energies": [1e-15, 1.2e-15]}, "kT = 3 eV": {"value": 6.9e-15, "with_the_methods'_highest_and_lowest_ionisation_energies": [6.8e-15, 7.5e-15]}, "kT = 5 eV": {"value": 3.9e-14, "with_the_methods'_highest_and_lowest_ionisation_energies": [3.8e-14, 4e-14]}, "kT = 10 eV": {"value": 1.8e-13, "with_the_methods'_highest_and_lowest_ionisation_energies": [1.8e-13, 1.8e-13]}}, "on_G₀W₀'s_levels": {"G₀W₀_levels_[binding_eV,kinetic_eV,electrons,make-up]": [[8.5, 20.3, 2, "59% S 3p, 24% P 3p"], [8.8, 20.9, 2, "94% S 3p"], [9.3, 22.3, 2, "87% S 3p"], [10.0, 21.4, 2, "63% S 3p"], [11.6, 21.8, 4, "50% S 3p, 20% P 3p"], [12.3, 27.9, 2, "42% S 3p, 36% C 2p"], [12.6, 23.7, 2, "51% S 3p, 25% C 2p"], [14.0, 22.8, 2, "39% S 3p, 33% C 2p"], [14.7, 26.3, 6, "58% C 2p, 34% H 1s"], [15.2, 23.0, 6, "51% C 2p, 27% H 1s"], [17.2, 18.5, 2, "25% S 3s, 22% P 3s"], [20.3, 24.7, 4, "34% S 3s, 21% H 1s"], [22.0, 27.5, 2, "34% C 2s, 24% H 1s"], [24.2, 23.0, 4, "36% S 3s, 32% C 2s"], [25.0, 14.4, 2, "42% S 3s"], [280.3, 435.5, 6, "99% C 1s", "DFT's"]], "BEB_cross_section_Å²": {"10 eV": 0.788, "12 eV": 2.55, "15 eV": 5.92, "20 eV": 12.1, "30 eV": 20.1, "50 eV": 25.5, "70 eV": 25.8, "100 eV": 24.2, "200 eV": 18.2, "500 eV": 10.2, "1000 eV": 6.09}, "its_peak": {"eV": 62, "Å²": 26.0}, "BEB_rate_coefficient_for_Maxwellian_electrons_m³_per_s": {"kT = 2 eV": 1.3e-15, "kT = 3 eV": 8.5e-15, "kT = 5 eV": 4.7e-14, "kT = 10 eV": 2.1e-13}, "agreement": "Its first level, at 8.49 eV, is 2% above ωB97M-V's vertical ionisation energy. Its peak is 13% above that on Hartree–Fock's levels, and its rate at kT = 3 eV is 23% above theirs."}, "in_ωB97M-V": {"dipole_moment_D": 0.71, "mean_polarisability_Å³": 19.6}, "atoms_in_ωB97X-D3(BJ)_Å": "P 0.000 0.000 0.000; C 0.462 0.386 -2.876; S 0.593 -1.013 -1.740; H 1.135 1.200 -2.575; H -0.573 0.750 -2.922; H 0.759 0.020 -3.868; C -0.025 -0.822 2.821; S 0.336 -1.648 1.256; H 0.119 -1.568 3.615; H 0.659 0.021 2.987; H -1.066 -0.471 2.841; C -2.622 -1.537 -0.552; S -2.088 0.136 -0.150; H -2.327 -2.232 0.246; H -3.717 -1.514 -0.638; H -2.181 -1.859 -1.504", "run_times": ["ωB97X-D3(BJ) relaxations of a neutral species, with its vibrations, and its single points in four functionals and with spin–orbit coupling, and its ions at that structure, its Hartree–Fock orbitals and its dipole in small fields, in PySCF (16 atoms): 723 s on 8 vCPUs (AMD EPYC).", "ωB97X-D3(BJ) single points of a neutral and its cation, with the neutral's Hartree–Fock orbitals and G0W0 levels, in PySCF (16 atoms): 141 s on 8 vCPUs (AMD EPYC)."]}